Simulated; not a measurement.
{"formula": "GeH2SI2", "space_group": "Cmc2_1", "property": "relaxed structure and formation energy", "method": {"name": "r²SCAN+rVV10", "program": "dft", "known_error": "On molecular and organic crystals with hydrogen in our tests, none with a Hubbard U, it put 14 formation energies 0.1 eV per atom below their measured enthalpies, and made volumes 5% too small, on average. Its competing phases and elements may have used any of our builds. Put on one zero, their energies agreed within 0.13 meV per atom in nine of ten, but about one magnetic run in fifty ended in another state."}, "notes": ["The values with spin–orbit coupling rest on a further run, with no atom moved. All the others leave it out.", "The hull is built from a list of measured and predicted phases of these elements, in the same method. Most of those were relaxed by a learned potential and then loosely by DFT, which in a few left the potential's cell as it was.", "The formation energy leaves out zero-point energy, which matters with so much hydrogen.", "Our list of phases has no other structure of this formula, so none was compared.", "The gap in r²SCAN+rVV10 is typically 20 to 30% too narrow, by our tests."], "values": {"formation_energy_eV_per_atom": -0.178, "energy_above_hull_meV_per_atom": 63, "cohesive_energy_eV_per_atom": 2.63, "band_gap_eV": 1.54, "gap_is_direct": false, "least_direct_gap_eV": 1.66, "density_g_per_cm3": 3.46, "volume_Å3_per_atom": 28.82, "magnetic_order": "none", "formation_energy_with_spin_orbit_eV_per_atom": -0.172, "band_gap_with_spin_orbit_eV": 1.5, "least_direct_gap_with_spin_orbit_eV": 1.62, "dimensions_of_bonding": 1, "is_polar": true, "nearest_neighbours_Å": {"H–S": 1.36, "Ge–S": 2.65, "Ge–I": 2.76}, "neighbours": {"Ge": "2 S at 2.65 and 2.97 Å and 4 I (2 at 2.76 and 2 at 3.23 Å)", "H": "1 S at 1.36 Å, facing 1 I at 3.20 Å (S–H···I 129°, beyond van der Waals contact)", "S": "2 H at 1.36 Å (93° apart) and 2 Ge at 2.65 and 2.97 Å (Ge–S–Ge 175°)", "I": "2 Ge at 2.76 and 3.23 Å (90° apart)"}, "lowest_mixture_of_other_formulas": [{"formula": "GeI2", "space_group": "R-3m", "share_of_atoms": 0.5, "formation_energy_eV_per_atom": -0.307, "structure_is_from": "the Materials Project"}, {"formula": "H2S", "space_group": "Pbcm", "share_of_atoms": 0.5, "formation_energy_eV_per_atom": -0.175, "structure_is_from": "the Materials Project"}], "energy_above_that_mixture_meV_per_atom": 63}, "structure": {"cell": {"a": 14.515, "b": 5.61, "c": 8.495}, "sites": [["Ge", "4a", 0, 0.002, 0], ["H", "8b", 0.0679, 0.504, 0.3768], ["S", "4a", 0, 0.5269, 0.4852], ["I", "8b", 0.1442, 0.031, 0.2116]], "relaxed_in": "r²SCAN+rVV10", "before_relaxation": {"source": "a calculated one from the Alexandria database", "space_group": "Cmc2_1", "cell": {"a": 15.757, "b": 5.746, "c": 8.899}, "sites": [["Ge", "4a", 0, 0.0424, 0], ["H", "8b", 0.0623, 0.4326, 0.3793], ["S", "4a", 0, 0.4655, 0.4838], ["I", "8b", 0.1331, 0.0606, 0.1996]]}}, "notes_on_the_results": {"notes": ["DFT reaches this structure both by itself and after a learned potential has taken the relaxation's first steps. No distortion of lower symmetry was looked for, except any that an order of spins or orbitals brings, so the crystal may be unstable against one.", "Through its 2 S and 4 I, Ge shares edges with 2 Ge, and corners with 2 Ge (Ge–S–Ge 175°).", "The strongest bonds, judged by their lengths, form chains, and the shortest contact between those is H–I at 3.20 Å. Between atoms other than H it is Ge–I at 3.23 Å.", "The formation energy is relative to diamond Ge, H₂ molecules, orthorhombic S₈ and solid I₂.", "No moments survive from a start with parallel spins.", "The band gap is indirect, from a point near k = (0.42, 0.5, 0.38) to the zone-boundary point k = (0.5, 0.5, 0). At their nearest, the two edges' k-points lie 0.28 Å⁻¹ apart. The least direct gap lies at a point near k = (0.5, 0.5, 0.32). Here k is in the reciprocal axes of the conventional cell."]}, "run_times": {"relaxation_and_ground_state": ["The learned potential PET-MAD, first guess at the structure, which DFT may not use (12 atoms): 12 s on 4 vCPUs (Intel Xeon).", "r²SCAN+rVV10 single point, 3 runs (12 atoms, 24 k-points): from 16 s to 49 s (spin-polarised) on 4 vCPUs (Intel Xeon), summing to 1.9 min.", "r²SCAN+rVV10 relaxation, 4 runs (12 atoms, 24 k-points): from 17 s (2 steps) to 80 s (11 steps) on 4 vCPUs (Intel Xeon), summing to 3.0 min.", "r²SCAN+rVV10 relaxation (12 atoms, 120 k-points, 2 steps): 5 s on 16 vCPUs (AMD EPYC).", "r²SCAN+rVV10 single point with band energies, 3 runs (12 atoms, 24 k-points): from 5 s (bands at 50 k-points) to 20 s (bands at 54 k-points) on 16 vCPUs, summing to 30 s.", "r²SCAN+rVV10 single point with band energies (12 atoms, 24 k-points, bands at 15 k-points): 21 s on 4 vCPUs (Intel Xeon).", "r²SCAN+rVV10+SOC single point with band energies (12 atoms, 24 k-points, bands at 13 k-points): 30 s on 16 vCPUs (Intel Xeon).", "Together these used 39 vCPU-minutes."]}}